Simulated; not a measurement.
{"formula": "Ni2Ge", "space_group": "P-1", "property": "orbital make-up of the electronic states", "method": {"name": "r²SCAN, with Löwdin's projections of the states", "program": "our DFT code", "known_error": "In our tests on 61 crystals, our DFT code and VASP agreed within 0.05 eV on a centre and 1 point on a share nine times in ten, but another choice of orbitals often changes a share by 10 to 60% of itself, and typically moves a centre by 0.1 eV, or by 0.3 for an early metal's d and 0.7 for a metal's p."}, "notes": ["Our DFT code projects the states on free atoms' orbitals, made orthogonal by Löwdin's method, and our own script averages over energy, so counts and shares are approximate.", "A shell's centre is the mean energy of the middle 80% of its filled states, over all its element's atoms, and its marks are the means around their 10% and 90% points. Its count includes its share of the bonds, so a formally empty shell has one too.", "Energies are from the Fermi level, and states are counted down to −12 eV, or −17 for Ge 4s and Ge 4p. A shell may have gaps between its marks, so its centre is a mean and needn't be a level. Weight in a distant band can pull a mark far out, and the centre too.", "Densities of states are of both spins, and are converged to about 5%, except beside narrow peaks and in dips. Those at the Fermi level are averaged over about 0.1 eV, so beside a steep edge they take in its tail.", "The rest of the states lies in shells that aren't named, such as most elements' outer s, or in no orbital, as between the atoms. Most metals' empty p shells aren't projected on, so their neighbours' counts and shares take in part of that weight."], "caution": "The crystal's structure or ground state is in some doubt; see the notes after the results.", "values": {"filled_shells": {"Ni 3d": {"electrons_per_atom": 8.9, "centre_eV": -2.0, "lower_mark_eV": -3.9, "upper_mark_eV": -0.7}, "Ge 4s": {"electrons_per_atom": 1.5, "centre_eV": -9.67, "lower_mark_eV": -12.1, "upper_mark_eV": -3.8}, "Ge 4p": {"electrons_per_atom": 3.0, "centre_eV": -4.76, "lower_mark_eV": -8.4, "upper_mark_eV": -1.8}}, "states_at_the_fermi_level_per_eV_per_atom": 0.37, "mean_states_per_eV_per_atom_in_ranges_from_the_fermi_level": {"−1.5 to 0 eV": 1.58, "−0.3 to 0 eV": 0.39, "0 to 0.3 eV": 0.38, "0 to 1.5 eV": 0.38}, "shares_at_the_fermi_level_percent": {"Ni 3d": 70, "Ge 4p": 17, "Ge 4s": 6, "the rest": 7}, "states_at_the_fermi_level_per_eV_per_atom_of_its_element": {"Ni 3d": 0.39, "Ge 4s": 0.061, "Ge 4p": 0.18}}, "structure": {"cell": {"a": 4.037, "b": 4.582, "c": 4.672, "alpha": 63.52, "beta": 76.05, "gamma": 64.76}, "sites": [["Ni", "2i", 0.0648, 0.2199, 0.2311], ["Ni", "2i", 0.3903, 0.6003, 0.2198], ["Ge", "2i", 0.2628, 0.1351, 0.7218]], "relaxed_in": "r²SCAN", "starting_structure": "a calculated one from the Alexandria database"}, "ground_state": {"method": "r²SCAN", "program": "our DFT code", "energy_above_hull_meV_per_atom": 94, "magnetic_order": "none"}, "notes_on_the_results": {"notes": ["Within 1.5 eV of the Fermi level the density of states, per eV and atom and averaged over about 0.1 eV, is highest (2.23) at −0.65 eV. Within 1.5 eV of the Fermi level it is lowest (0.34) at the upper end of that range.", "The remaining notes are on the crystal's structure and ground state.", "Another structure of this formula, one from the Materials Project in space group Pnma, lies 92 meV per atom below the crystal."]}, "run_times": {"this_property": ["Our DFT code, r²SCAN single point with density of states (6 atoms, 810 k-points, 4,896-point k-mesh for the density of states): 85 s on 16 vCPUs (Intel Xeon)."]}}